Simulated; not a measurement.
{"formula": "IrV3O9", "space_group": "C2/c", "property": "point defect", "of": {"defect": "Ir on V's site", "site": ["V", "4e", 0, 0.4746, 0.25]}, "method": {"name": "HSE06 supercell at one k-point, with the atoms held where r²SCAN left them after a search in PBEsol, and corrected for its size", "program": "VASP 6.6.1, with our DFT code for the band gap and the permittivities, and pydefect 0.10.1 for the correction"}, "notes": ["Each charge's spin was chosen at a k-point that splits degenerate levels, and in PBEsol unless another came close there, so a higher one may be the true one. Only the nearest neighbours are listed, so longer bonds may be left out."], "caution": "Some of these results are doubtful; see the notes after them.", "values": {"host_band_gap_eV": 1.67, "stable_charges": [0, -1], "further_charges_may_be_stable": true, "transition_levels": [{"charges": "0/-1", "above_valence_band_eV": 1.16, "below_conduction_band_eV": 0.51}]}, "structure": {"cell": {"a": 14.072, "b": 6.981, "c": 10.053, "beta": 126}, "sites": [["Ir", "4c", 0.25, 0.25, 0], ["V", "4e", 0, 0.4746, 0.25], ["V", "8f", 0.1221, 0.1002, 0.1814], ["O", "4a", 0, 0, 0], ["O", "8f", 0.0732, 0.327, 0.1953], ["O", "8f", 0.1026, 0.3922, 0.9095], ["O", "8f", 0.1619, 0.0392, 0.8418], ["O", "8f", 0.2314, 0.1254, 0.1613]], "relaxed_in": "r²SCAN", "starting_structure": "a calculated one from the Alexandria database"}, "ground_state": {"method": "r²SCAN", "program": "our DFT code", "energy_above_hull_meV_per_atom": 4, "magnetic_order": "none"}, "notes_on_the_results": {"notes": ["Charges from 0 to −4 were calculated, in a supercell of 78 atoms whose images lie 10.1 Å apart. There, at one mean-value k-point, away from Γ, VASP relaxed 17 defect structures with PBEsol, and then, with r²SCAN, the best at each charge that the defect held. A relaxation stops, often at its first step in the second functional, once it is predicted to gain under 4 meV more in the first or 8 meV in the second, and that gain is counted. One that runs out of steps may have up to 50 meV left. The size correction (after Kumagai and Oba) uses a static permittivity of 10.7 to 13.1 by axis. Of two sites it is on the one that is lowest at a charge of −2, by 0.17 eV in PBEsol. Its other charges were started only there, and on another site its levels may differ.", "VASP then ran HSE06 on three of the defect's structures and on the perfect cell, with the atoms held. Those are the states that were stable in r²SCAN or might become so, with any other spin that lay lowest in PBEsol but that neither of the two could hold, and the hybrid hasn't tested any other charge. The valence-band top is the perfect cell's highest level, moved by r²SCAN's step from its k-point to the true top, and the gap of 1.7 eV is HSE06's by our DFT code. These values leave out spin–orbit coupling, which narrows the ground state's gap by 0.07 eV.", "As the Fermi level rises through the gap, the defect's charge goes from 0 to −1. (0/−1) lies 1.16 eV above the valence-band top and 0.51 eV below the conduction-band bottom. No positive state was found to be stable in the gap.", "Counting from the valence-band top, the study from r²SCAN's energies, in the same gap, has (0/−1) at 1.18 eV; (−1/−2) at 1.62 eV.", "At a charge of −1, with one unpaired electron and 67% of the atoms' spin on one Ir, it has 4 O at 1.83 to 1.96 Å, where V had 4 O at 1.67 to 1.76 Å, and 2 O atoms have moved 0.7 to 0.8 Å off their sites. At a charge of 0, it has 4 O at 1.80 to 1.93 Å, where V had 4 O at 1.67 to 1.76 Å, and lies 0.3 Å off the site.", "At a charge of −2, HSE06 leaves a force of 1.4 eV/Å, net of any in the perfect cell, on an atom of a localised state that misses being stable by 0.33 eV, so that state might gain up to some tenths of an eV by relaxing.", "Where Ir has a partly filled d or f shell, its levels are less sure, since its structures and spins come from semilocal functionals, and a hybrid too can misplace such a shell. No run was made at a positive charge, since the search stops where PBEsol shows no level of the defect's own for more holes, so such a state isn't ruled out. Not every starting structure settled in the search for a distortion that traps a hole at a charge of −2, so a lower state at a charge of −1 may have been missed.", "The remaining notes are on the crystal's structure and ground state.", "In our tests on compounds of Rh, Ir, Pd, Pt or Au with oxygen or a halogen, so narrow a gap in r²SCAN was typically 45 to 65% narrower than HSE06's, which may itself be too wide."], "on_the_method": {"known_error": "This sort of defect wasn't checked systematically, but donors' levels deeper than 0.1 eV were 0.3 eV from measured ones on average, and anion vacancies' 0.5 eV."}}, "run_times": {"this_property": ["Our DFT code, r²SCAN single point (26 atoms, 30 k-points): 15 s on 4 vCPUs (Intel Xeon).", "Our DFT code, HSE06 single point with band energies (26 atoms, 45 k-points, bands at 3 k-points): 7.9 min on 16 vCPUs (Intel Xeon).", "Our DFT code, r²SCAN single point with band energies (26 atoms, 60 k-points, bands at 4 k-points): 13 s on 16 vCPUs (Intel Xeon).", "Our DFT code, r²SCAN DFPT Γ-point phonons, permittivity and Born charges with their ground state (26 atoms, 60 k-points, further k-points of its own for the field's response): 5.2 min on 16 vCPUs (Intel Xeon).", "pydefect, finite-size charge corrections, 18 runs: 2 to 3 s each on 4 vCPUs, summing to 41 s.", "Its runs, timed or not, include those on the perfect crystal, and the semilocal search for the defect's structures."]}}